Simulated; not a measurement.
{"formula": "RuTe2", "space_group": "Pa-3", "property": "point defect", "of": {"defect": "As on Te's site"}, "method": {"name": "DD-RSH-CAM supercell at one k-point, with the atoms held where r²SCAN left them after a search in PBEsol, and corrected for its size", "program": "VASP 6.6.1, with our DFT code for the band gap and the permittivities, our DFT code for the step to the valence-band top, and pydefect 0.10.1 for the correction", "known_error": "Four deep acceptors' levels were 0.4 to 1.2 eV deeper than measured. Any check of this hybrid's levels against measurement, here or in the notes, used r²SCAN's step from the supercell's highest filled level to the valence-band top. None was repeated with the hybrid's own step, which is used here. That step is calculated in our DFT code, and is taken to be the same in VASP."}, "notes": ["Those differ slightly, which adds to the error of any difference between the runs, and can by itself fail a check.", "Only the nearest neighbours are listed, so longer bonds may be left out.", "The remaining notes are on the crystal's structure and ground state.", "A real form can lie above another if it is made at high pressure or temperature. DFT can also misrank two forms, as r²SCAN puts rutile above anatase, and hcp Co above bcc."], "caution": "Some of these results are doubtful; see the notes after them.", "values": {"host_band_gap_eV": 0.58, "stable_charges": [1, -1], "further_charges_may_be_stable": true, "transition_levels": [{"charges": "+1/-1", "above_valence_band_eV": null, "below_conduction_band_eV": null}]}, "structure": {"cell": {"a": 6.442}, "sites": [["Ru", "4a", 0, 0, 0], ["Te", "8c", 0.3734, 0.3734, 0.3734]], "relaxed_in": "r²SCAN", "starting_structure": "a measured one from the Crystallography Open Database"}, "ground_state": {"method": "r²SCAN", "program": "our DFT code", "energy_above_hull_meV_per_atom": 11, "magnetic_order": "none"}, "notes_on_the_results": {"notes": ["Charges from +1 to −1 were calculated, in a supercell of 48 atoms whose images lie 11.2 Å apart. There, at one mean-value k-point, away from Γ, VASP relaxed nine defect structures with PBEsol, and then, with r²SCAN, the best at each charge that the defect held. A relaxation stops, often at its first step in the second functional, once it is predicted to gain under 4 meV more in the first or 8 meV in the second, and that gain is counted. One that runs out of steps may have up to 50 meV left. The size correction (after Kumagai and Oba) uses a static permittivity of 23, from our DFT code's perturbation theory with r²SCAN. That functional gives this crystal a direct gap of only 0.51 eV, so the permittivity is a rough one, from a coarse k-mesh that avoids the points of high symmetry.", "VASP then ran DD-RSH-CAM on three of the defect's structures and on the perfect cell, with the atoms held. Those are the states that were stable in r²SCAN or might become so, and the hybrid hasn't tested any other charge. The valence-band top is the perfect cell's highest level, moved by DD-RSH-CAM's own step from its k-point to the true top, and the gap of 0.6 eV is DD-RSH-CAM's by our DFT code. These values leave out spin–orbit coupling, which narrows the ground state's gap by 0.02 eV. The step from the perfect cell's highest filled level to the valence-band top is 0.22 eV, by two DD-RSH-CAM runs in our DFT code on r²SCAN's structures: the perfect supercell at its one k-point, and the crystal's own cell on a k-mesh. Having only one k-point shifts that level, usually downwards through the exact exchange, and counting the step from it cancels that error. DD-RSH-CAM's share of exact exchange falls from 100% at short range to 6% at long range, which is the inverse of the crystal's electronic permittivity, and is half way between at 0.4 Å. Where a band edge is made of d levels whose shell isn't full, DD-RSH-CAM's gap can be far too wide: by 1 to 3 eV in the monoxides from MnO to NiO (Liu et al., 2020, J. Phys.: Condens. Matter 32, 015502). In our tests it is 0.7 eV too wide in TiO₂, whose shell is empty, and in LiCoO₂, whose cobalt has no moment, it is 6.5 eV where HSE06 gives 4.2.", "As the Fermi level rises through the gap, the defect's charge goes from +1 to −1. A charge between +1 and −1 may be stable too.", "At a charge of −1, it has 3 Ru at 2.62 Å and 1 Te at 2.69 Å, where Te had 3 Ru at 2.67 Å and 1 Te at 2.82 Å. At a charge of +1, it has 2 Ru at 2.42 Å and 1 Te at 2.71 Å, where Te had 3 Ru at 2.67 Å and 1 Te at 2.82 Å (of which 1 Ru is now 3.16 Å away), and lies 0.4 Å off the site.", "With two or more holes, this defect may have a lower structure than the search found, since the atoms around it can then bond or move in more ways than were tried. So the values that this is likeliest to change aren't given, and the others are for the structures that were found.", "The remaining notes are on the crystal's structure and ground state.", "The crystal lies 11 meV per atom above another structure of this formula, a measured one (COD 1528256) in space group Pnnm.", "In r²SCAN, a gap as narrow as this crystal's is often half the real one, or less."]}, "run_times": {"this_property": ["Our DFT code, r²SCAN DFPT permittivity and Born charges with their ground state (12 atoms, 128 k-points, further k-points of its own for the field's response): 1.9 min on 4 vCPUs (Intel Xeon 6975P-C).", "Our DFT code, RPA@r²SCAN dielectric matrix at one q-point with its ground state (12 atoms, 4 k-points, 1,115 empty bands, 150 eV screening cutoff): 22 s on 16 vCPUs (AMD EPYC).", "Our DFT code, DD-RSH-CAM single point, 2 runs (12 atoms, 54 k-points): 43 to 49 s each on 16 vCPUs (AMD EPYC).", "Our DFT code, DD-RSH-CAM's screened stand-in single point with band energies, 2 runs (12 atoms, 54 k-points, bands at 2 k-points): 78 to 80 s each on 16 vCPUs (AMD EPYC).", "Our DFT code, r²SCAN single point (12 atoms, 32 k-points): 6 s on 4 vCPUs (AMD EPYC).", "Our DFT code, HSE06 single point with band energies (12 atoms, 54 k-points, bands at 2 k-points): 60 s on 16 vCPUs (AMD EPYC).", "Our DFT code, HSE06 single point (12 atoms, 54 k-points): 33 s on 16 vCPUs (AMD EPYC).", "Our DFT code, r²SCAN single point with band energies (12 atoms, 5×5×5 k-mesh, bands at 4 k-points): 8 s on 4 vCPUs (AMD EPYC).", "Our DFT code, r²SCAN DFPT permittivity and Born charges with their ground state (12 atoms, 32 k-points): 7.3 min on 4 vCPUs (AMD EPYC).", "Our DFT code, r²SCAN DFPT Γ-point phonons with their ground state (12 atoms, 32 k-points): 5.4 min on 16 vCPUs (AMD EPYC).", "pydefect, finite-size charge corrections, 10 runs: 2 to 3 s each on 4 vCPUs (AMD EPYC), summing to 25 s.", "Our DFT code, DD-RSH-CAM single point of the perfect supercell for the step to the valence-band top (48 atoms, 1 k-point): 24 s on 16 vCPUs (Intel Xeon).", "Our DFT code, DD-RSH-CAM single point with band edges for the step to the valence-band top (12 atoms, 64 k-points): 29 s on 16 vCPUs (Intel Xeon).", "Its runs, timed or not, include those on the perfect crystal, and the semilocal search for the defect's structures."]}}